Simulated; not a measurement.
{"formula": "VAl", "space_group": "Cmmm", "property": "Bader charges", "method": {"name": "r²SCAN, with Bader's analysis of the density", "program": "our DFT code", "known_error": "In our tests on over 100 crystals, our DFT code's and VASP's mean charges of an element differed by 0.01 e in the median, and by about 0.3 e at most, in perchlorates, where our DFT code's match a calculation with all the electrons."}, "notes": ["A Bader charge is not an oxidation state: in a salt it's usually smaller, and in an alloy it also counts how the atoms share the space.", "Our own script averages the atoms' charges, and gives any maximum of the density on a bond between two like atoms of a non-metal or metalloid to those atoms.", "Electrons between the atoms, as in an electride, count as an atom's unless the density has a maximum there.", "The remaining notes are on the crystal's structure and ground state.", "r²SCAN can give a metal moments that are too large, or that the real one lacks, and can choose the wrong order.", "r²SCAN's large moments on V made several metals' volumes over 5% too large in our tests."], "caution": "The crystal's structure or ground state is in some doubt; see the notes after the results.", "values": {"mean_charges_e": {"V": 0.24, "Al": -0.24}, "mean_basin_volumes_Å3": {"V": 13.7, "Al": 15.4}}, "structure": {"cell": {"a": 3.479, "b": 4.114, "c": 4.062}, "sites": [["V", "2a", 0, 0, 0], ["Al", "2c", 0.5, 0, 0.5]], "relaxed_in": "r²SCAN", "starting_structure": "a calculated one from the Materials Project"}, "ground_state": {"method": "r²SCAN", "program": "our DFT code", "energy_above_hull_meV_per_atom": 40, "magnetic_order": "antiferromagnetic"}, "notes_on_the_results": {"notes": ["The remaining notes are on the crystal's structure and ground state.", "The crystal lies 40 meV per atom above another structure of this formula, one from OQMD in space group P2_1/m."]}, "run_times": {"this_property": ["Our DFT code, r²SCAN single point with Bader charges (4 atoms, 4,704 k-points, spin-polarised): 26 s on 16 vCPUs (AMD EPYC)."]}}